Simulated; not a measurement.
{"material": "amorphous Ge₅S₈₁Te₁₄", "family": "infrared chalcogenide glasses", "design": {"base": "S", "second": "Te", "second_percent": 14, "third": "Ge", "third_percent": 5, "fourth": null, "fourth_percent": 0}, "nominal_atomic_percent": {"Ge": 5.0, "S": 81.0, "Te": 14.0}, "method": "One cell of this glass, which learned potentials quenched from the melt and DFT then relaxed. One cell's values scatter about the glass's. The melts were cooled under a load, which was chosen to bring six trial glasses near their measured densities. So fast a quench leaves more disorder than a real glass has, and the composition may really crystallise or unmix. VASP then calculated the cells in r²SCAN+rVV10 at one k-point, without spin. A learned potential proposes how the ions follow a strain or a field, and directions in which it slides are pinned. That can leave one cell's modulus a fifth too high. The moduli are Voigt's averages, an upper bound. Neighbours are counted within 0.4 Å of the sum of their covalent radii but not across four-membered rings, and their means are over the atoms. The mean bond length averages each kind of bond's median. The formation energy is from the elements' crystals and molecules, with no correction. The electrons' responses are plain r²SCAN's. The spectrum is of independent electrons on a finer mesh, with the empty bands raised by HSE06's shift. Tauc's line is fitted where α is 100,000 to 400,000 per cm. The index is at 1550 nm, from that spectrum alone. The index leaves out the defects' absorption, below the Tauc gap or under 0.25 eV in r²SCAN. A nearly gapless cell's index can be a fifth from the others'.", "check_against_measurements": {"summary": "Against measurements on chalcogenide films and glasses, this method's mean error, and its root-mean-square error in a change, were: density 3% low and 4% (32 cases, and 1 with no value); Young's modulus 14% low and 20% (32 cases); index 7% high and 11% (18 cases); dielectric constant κ 4% high and 24% (8 cases, and 2 with no value); Tauc gap 22% low and 29% (27 cases). Over amorphous materials of all sorts, they were 1% high and 2% for 50 bond lengths, and 1% high and 13% for 53 coordination numbers. Between like materials the Tauc gap did no better than predicting no change. There were too few cases to judge dielectric constant κ. No formation energy or thermal conductivity was compared.", "properties": {"density": {"bar": "met", "least_change_taken_as_resolved": "10%"}, "Young's modulus": {"bar": "missed, with an error in a change of 20%, against a bar of 13% and 44% for predicting no change", "least_change_taken_as_resolved": "22%"}, "refractive index": {"bar": "missed, with an error in a change of 11%, against a bar of 3.5% and 22% for predicting no change", "least_change_taken_as_resolved": "13%"}, "mean bond length": {"bar": "missed, with an error in a change of 2.7% among films, against a bar of 2% and 22% for predicting no change", "least_change_taken_as_resolved": "4%"}, "mean coordination number": {"bar": "missed, with an error in a change of 13% (15% among films), against a bar of 10% and 69% for predicting no change", "least_change_taken_as_resolved": "17%"}}, "failed": {"Tauc gap, between like materials": "an error in a change of 29%, against a bar of 9% and 24% for predicting no change"}}, "atoms_in_the_cell": {"Ge": 5, "S": 81, "Te": 14}, "density_g_per_cm3": 2.782, "youngs_modulus_gpa": 12.904, "mean_coordination": 2.16, "mean_bond_length_angstrom": 2.222, "formation_energy_ev_per_atom": 0.066, "refractive_index": 2.502, "tauc_gap_ev": 1.234, "bulk_modulus_gpa": 9.293, "shear_modulus_gpa": 5.086, "electronic_dielectric_constant": 6.115, "hse06_gap_between_levels_at_gamma_ev": 1.27, "failures": ["It gave no ions' response. The learned potential, which proposes the ions' moves, kept sliding into other minima."], "structure_from_the_learned_potential": {"cubic_cell_side_angstrom": 14.007, "positions_angstrom": {"Ge": [[3.135, 2.272, 3.964], [5.827, 3.03, 8.863], [5.661, 4.507, 4.753], [13.88, 2.363, 4.336], [4.204, 10.027, 3.216]], "S": [[1.979, 3.733, 2.691], [7.153, 3.458, 10.876], [12.886, 2.178, 2.281], [5.536, 0.821, 8.768], [6.512, 5.429, 6.597], [8.91, 0.705, 5.206], [12.59, 9.457, 0.998], [10.181, 1.708, 13.423], [3.192, 8.917, 4.962], [2.852, 12.944, 7.957], [11.613, 12.164, 4.804], [6.994, 1.396, 13.555], [7.405, 3.75, 7.384], [5.919, 8.0, 8.858], [6.286, 9.666, 2.929], [5.769, 11.698, 6.215], [6.966, 7.938, 11.883], [9.884, 5.551, 9.683], [4.851, 5.426, 1.616], [2.136, 6.536, 13.05], [10.685, 13.729, 1.868], [9.562, 6.193, 13.678], [2.574, 10.238, 10.796], [11.964, 0.194, 9.649], [3.475, 0.825, 8.132], [2.745, 4.583, 12.869], [12.741, 8.03, 7.181], [10.195, 2.793, 11.682], [8.562, 11.379, 12.341], [4.12, 13.609, 12.137], [7.4, 11.285, 7.477], [7.355, 3.584, 3.52], [9.157, 7.34, 9.113], [1.741, 6.782, 6.604], [1.096, 6.867, 2.209], [0.484, 6.45, 0.29], [1.544, 0.932, 4.77], [9.293, 6.235, 3.803], [9.528, 7.226, 7.02], [7.248, 12.466, 11.172], [4.756, 8.134, 5.966], [3.075, 9.256, 1.417], [12.765, 5.07, 12.032], [8.56, 2.403, 0.495], [2.139, 0.771, 0.55], [10.702, 9.598, 0.25], [3.673, 2.134, 0.878], [11.983, 10.403, 9.459], [8.751, 10.345, 6.296], [12.268, 2.243, 5.886], [12.229, 12.952, 6.527], [5.794, 11.236, 10.541], [4.374, 8.881, 7.922], [6.889, 0.515, 4.858], [4.13, 4.304, 9.097], [1.291, 5.87, 8.326], [13.783, 0.371, 8.842], [1.486, 11.946, 2.968], [4.667, 6.118, 3.553], [1.25, 8.904, 2.283], [5.909, 2.76, 12.565], [4.66, 1.433, 2.525], [11.025, 1.626, 2.837], [12.948, 10.523, 4.505], [8.107, 8.354, 6.177], [13.231, 13.685, 13.726], [6.671, 5.909, 0.903], [3.442, 12.183, 3.426], [9.015, 4.279, 4.461], [1.671, 3.829, 11.251], [0.801, 4.38, 4.28], [11.187, 6.289, 3.058], [12.615, 3.866, 7.088], [6.585, 12.524, 4.539], [13.921, 7.385, 5.702], [13.811, 3.295, 11.92], [0.726, 11.325, 4.878], [2.34, 0.405, 12.545], [12.498, 12.964, 1.493], [4.17, 3.137, 5.697], [8.629, 2.006, 10.63]], "Te": [[7.352, 10.928, 0.436], [0.103, 9.89, 13.114], [10.534, 12.558, 8.362], [13.972, 9.993, 8.242], [9.254, 1.087, 7.553], [10.637, 7.986, 12.464], [5.296, 6.399, 10.645], [12.327, 5.978, 9.828], [1.245, 12.457, 9.866], [12.713, 11.952, 11.97], [6.163, 8.301, 0.08], [4.106, 11.074, 12.372], [11.153, 4.998, 1.005], [0.847, 3.469, 8.036]]}}, "structure_relaxed_by_dft": {"cubic_cell_side_angstrom": 14.15, "positions_angstrom": {"Ge": [[3.159, 2.458, 3.92], [5.921, 3.002, 8.825], [5.678, 4.739, 4.867], [14.019, 2.484, 4.384], [4.251, 10.23, 3.373]], "S": [[1.942, 3.872, 2.639], [7.332, 3.506, 10.842], [12.987, 2.167, 2.374], [5.709, 0.795, 8.51], [6.501, 5.605, 6.76], [8.761, 0.954, 5.188], [12.758, 9.436, 0.89], [10.237, 1.621, 13.489], [3.196, 9.064, 5.055], [3.07, 12.922, 7.999], [11.568, 11.495, 4.706], [7.031, 1.68, 13.642], [7.45, 3.878, 7.398], [5.789, 8.214, 9.13], [6.328, 9.697, 3.14], [5.829, 11.868, 6.289], [7.013, 7.624, 12.007], [10.161, 5.298, 9.403], [4.927, 5.594, 1.786], [2.295, 6.631, 13.27], [10.74, 13.975, 1.929], [9.661, 6.042, 14.002], [2.603, 10.528, 10.889], [12.361, 0.362, 9.209], [3.728, 0.644, 7.707], [2.672, 4.621, 13.122], [13.025, 8.075, 7.265], [10.276, 2.662, 11.718], [8.605, 11.153, 12.697], [4.071, 13.811, 12.223], [7.416, 11.503, 7.616], [7.372, 3.862, 3.596], [9.024, 6.961, 9.284], [1.866, 6.734, 6.773], [1.172, 7.162, 2.223], [0.599, 6.769, 0.283], [1.611, 1.109, 4.804], [9.57, 6.304, 3.861], [9.61, 7.402, 7.261], [7.41, 12.49, 11.708], [4.815, 8.282, 6.013], [3.142, 9.612, 1.499], [12.808, 5.281, 12.166], [8.732, 2.475, 0.448], [2.142, 0.868, 0.534], [10.836, 9.553, 0.257], [3.688, 2.225, 0.819], [12.166, 10.725, 9.258], [8.804, 10.529, 6.521], [12.479, 2.222, 5.997], [11.585, 13.04, 5.906], [5.977, 11.44, 10.747], [4.404, 9.001, 7.992], [6.779, 0.585, 4.921], [4.155, 4.192, 9.187], [1.372, 5.769, 8.461], [14.072, 0.15, 8.203], [1.584, 12.28, 3.04], [4.543, 6.283, 3.681], [1.311, 9.202, 2.326], [6.137, 3.173, 12.693], [4.662, 1.554, 2.479], [11.252, 1.391, 3.195], [13.451, 10.496, 4.744], [8.229, 8.502, 6.358], [13.443, 13.534, 0.122], [6.743, 6.302, 1.239], [3.535, 12.422, 3.561], [9.04, 4.442, 4.617], [1.592, 3.937, 11.502], [0.753, 4.522, 4.22], [11.451, 6.11, 3.122], [12.88, 3.765, 7.276], [6.639, 12.695, 4.627], [0.067, 7.341, 5.84], [13.836, 3.486, 12.122], [0.708, 11.888, 4.959], [2.269, 0.383, 12.677], [12.372, 12.784, 1.721], [4.184, 3.289, 5.7], [8.626, 1.917, 10.729]], "Te": [[7.371, 10.614, 0.709], [0.042, 9.896, 13.09], [10.721, 12.798, 8.398], [0.059, 10.108, 8.268], [9.239, 1.153, 7.532], [10.598, 7.846, 12.724], [5.249, 6.147, 10.624], [12.453, 6.028, 9.88], [1.325, 12.79, 9.739], [12.89, 12.173, 12.321], [5.999, 8.232, 14.006], [4.152, 11.268, 12.42], [11.339, 4.823, 1.068], [1.004, 3.371, 8.172]]}}, "run_times": ["melt and quench on a learned NEP in LAMMPS, and an anneal on PET-MAD-S 1.6, 6 runs (100 atoms): 781 to 1,518 s each on 4 vCPUs (AMD EPYC).", "r²SCAN+rVV10 relaxation in VASP, 6 runs (100 atoms): 491 to 2,198 s each on 16 vCPUs (AMD EPYC).", "r²SCAN response to a field in VASP, 2 runs (100 atoms): 1,800 to 2,002 s each on 16 vCPUs (AMD EPYC).", "a step, with no result: 369 s on 16 vCPUs (AMD EPYC).", "r²SCAN+rVV10 elastic constants in VASP, 4 runs (100 atoms): 1,135 to 1,874 s each on 16 vCPUs (AMD EPYC).", "HSE06 levels in VASP, 4 runs (100 atoms): 90 to 1,306 s each on 16 vCPUs (AMD EPYC, Intel Xeon).", "r²SCAN optical spectrum in VASP, 4 runs (100 atoms): 424 to 1,229 s each on 16 vCPUs (AMD EPYC).", "r²SCAN response to a field in VASP, with no result, 2 runs: 108 to 109 s each on 16 vCPUs (AMD EPYC).", "r²SCAN+rVV10 elastic constants in VASP, with no result: 268 s on 16 vCPUs (Intel Xeon)."]}